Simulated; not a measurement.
{"formula": "BaZn3Al2", "space_group": "Cmcm", "property": "Bader charges", "method": {"name": "r²SCAN, with Bader's analysis of the density", "program": "our DFT code", "known_error": "In our tests on over 100 crystals, our DFT code's and VASP's mean charges of an element differed by 0.01 e in the median, and by about 0.3 e at most, in perchlorates, where our DFT code's match a calculation with all the electrons."}, "notes": ["Sites are numbered by element in the order of the structure's list, and are given only where an element's atoms differ by 0.05 e or more.", "A Bader charge is not an oxidation state: in a salt it's usually smaller, and in an alloy it also counts how the atoms share the space.", "Our own script averages the atoms' charges, and gives any maximum of the density on a bond between two like atoms of a non-metal or metalloid to those atoms.", "Electrons between the atoms, as in an electride, count as an atom's unless the density has a maximum there."], "values": {"mean_charges_e": {"Ba": 1.16, "Zn": -0.82, "Al": 0.65}, "charges_of_unlike_sites_e": {"Zn1": -0.7, "Zn2": -0.88}, "mean_basin_volumes_Å3": {"Ba": 27.2, "Zn": 22.0, "Al": 14.9}}, "structure": {"cell": {"a": 10.789, "b": 8.34, "c": 5.466}, "sites": [["Ba", "4c", 0, 0.163, 0.25], ["Zn", "4c", 0, 0.584, 0.25], ["Zn", "8g", 0.1863, 0.7778, 0.25], ["Al", "8e", 0.2956, 0, 0]], "relaxed_in": "r²SCAN", "starting_structure": "a calculated one from the Alexandria database"}, "ground_state": {"method": "r²SCAN", "program": "our DFT code", "energy_above_hull_meV_per_atom": 23, "magnetic_order": "none"}, "run_times": {"this_property": ["Our DFT code, r²SCAN single point with Bader charges (12 atoms, 360 k-points): 20 s on 16 vCPUs (AMD EPYC)."]}}